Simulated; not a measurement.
{"formula": "Ge(SeO3)2", "space_group": "P2_1/c", "property": "point defect", "of": {"defect": "Tb on Ge's site"}, "method": {"name": "r²SCAN supercell at one k-point, searched from several starting structures in PBEsol, corrected for its size, and set against HSE06's band edges, with the 4f electrons of Tb held in the core, as many as Tb³⁺ has", "program": "VASP 6.6.1, with our DFT code for the band edges and the permittivity, and pydefect 0.10.1 for the correction", "known_error": "This sort of defect wasn't checked systematically, but donors' levels deeper than 0.1 eV were 0.4 eV from measured ones on average, and anion vacancies' 0.6 eV; any level at which the 4f shell of Tb gains or loses an electron is missing, and so is any charge that needs one, and localised holes were up to 0.8 eV too deep; formation energies were 0.5 eV off for Schottky and Frenkel pairs, nearly all in halides, and a like calculation of neutral oxygen vacancies was 0.8 eV off."}, "notes": ["Charges from +3 to −1 were calculated, in a supercell of 72 atoms whose images lie 10.1 Å apart. There, at one mean-value k-point, away from Γ, VASP relaxed 16 defect structures with PBEsol, and then, with r²SCAN, the best at each charge that the defect held. A relaxation stops, often at its first step in the second functional, once it is predicted to gain under 4 meV more in the first or 8 meV in the second, and that gain is counted. One that runs out of steps may have up to 50 meV left. The size correction (after Kumagai and Oba) uses a static permittivity of 6.4 to 8.9 by axis.", "The competing phases have Tb only as trivalent, so a real phase with another valence could raise the defect's least cost.", "The 4f electrons of Tb are held in the core, so any band edge, level or trapping that they would bring is left out.", "The remaining notes are on the crystal's structure and ground state.", "The gap in r²SCAN is typically 20 to 30% too narrow, by our tests."], "caution": "Some of these results are doubtful; see the notes after them.", "structure": {"cell": {"a": 5.067, "b": 6.879, "c": 8.83, "beta": 124.1}, "sites": [["Ge", "2a", 0, 0, 0], ["Se", "4e", 0.3106, 0.1727, 0.7964], ["O", "4e", 0.1951, 0.0891, 0.242], ["O", "4e", 0.2882, 0.7128, 0.5872], ["O", "4e", 0.2839, 0.1604, 0.9828]], "relaxed_in": "r²SCAN", "starting_structure": "a calculated one from the Materials Project"}, "values": {"host_band_gap_eV": 5.83, "stable_charges": null, "transition_levels": [{"charges": "+2/+1", "above_valence_band_eV": null, "below_conduction_band_eV": null}, {"charges": "+1/0", "above_valence_band_eV": null, "below_conduction_band_eV": null}, {"charges": "0/-1", "above_valence_band_eV": 1.33, "below_conduction_band_eV": 4.5, "kind": "hole localised at the defect"}], "formation_energy_with_fermi_level_at_valence_band_top_eV": {"+3": 3.13, "+2": 2.79, "+1": null, "0": 3.62, "-1": 4.94}, "formation_energy_with_fermi_level_in_mid_gap_eV": 2.03, "growth_for_these_energies": {"favours_the_defect": "most", "chemical_potentials_from_elements_at_0_K_eV": {"Tb": -9.39, "Ge": -3.51}, "in_equilibrium_with": ["O₂ gas at 1000 K and 1 bar", "elemental Se", "solid Tb₂(SeO₃)₃ (structure by analogy)"]}, "unpaired_electrons_outside_4f_shells": {"+2": 1, "+1": 0, "0": 1, "-1": 0}, "capture_of_a_carrier": {"charge_before": 0, "captures": "electron", "zero_phonon_line_eV": 4.5, "relaxation_energy_eV": 1.14, "mean_phonon_energy_meV": 60, "huang_rhys_factor": null, "classical_barrier_to_nonradiative_capture_eV": 2.47, "emission_peak_if_radiative_eV": 3.36, "emission_width_at_300_K_eV": 0.68}}, "ground_state": {"method": "r²SCAN", "program": "our DFT code", "energy_above_hull_meV_per_atom": 0, "magnetic_order": "none"}, "notes_on_the_results": {"notes": ["Aligned by the mean electrostatic potential, HSE06's valence-band top lies 0.70 eV below r²SCAN's, and its conduction-band bottom 0.43 eV above r²SCAN's, whose gap is 4.70 eV with the supercell's settings. Unless it is said below, a deep level stays put while those edges move, so its depth changes by that edge's shift.", "The charges' crossing (+2/−1) lies 0.72 eV above the valence-band top. At the level (0/−1) the hole is localised on a single O (one with 1 Se and 1 Tb neighbours). Its energy is taken from the orbital that it empties, in the distorted cell with that orbital filled, since r²SCAN would spread it out, and moves with the valence-band top from r²SCAN to HSE06.", "At a charge of −1, it has 6 O at 2.23 Å, where Ge had 6 O at 1.89 Å. At a charge of +2, with one unpaired electron and 93% of the atoms' spin on two O, it has 6 O at 2.15 to 2.54 Å, where Ge had 6 O at 1.89 Å, and lies 0.3 Å off the site, and one O atom has moved 1.5 Å off its site, and two O have formed a bond of 1.32 Å. At a charge of 0 the defect has the localised hole. 73% of its orbital is on one O, with 9% on another O nearby. The first O's bond to Se, of 1.67 Å, lengthens by 0.09 Å, and its bond to Tb, of 2.23 Å, lengthens by 0.15 Å.", "At a charge of +3 it or the atoms near it can rearrange, but the best such structure that was found misses being stable by 0.35 eV where it comes nearest: it has 6 O at 2.12 to 2.57 Å, where Ge had 6 O at 1.89 Å, and lies 0.3 Å off the site, and one O atom has moved 1.6 Å off its site, and two O have formed a bond of 1.47 Å.", "At a charge of 0 the defect can capture an electron from the conduction-band bottom, which frees 4.50 eV. The atoms then move, by 5.5 amu^½ Å in mass-weighted distance, and give 1.14 eV to phonons, so the emission peaks at 3.36 eV. Of that relaxation, 0.30 eV is the correction for the cell's size, mostly for the ions' polarisation beyond it. The motion and its forces are only those within the cell. By the forces that set off that motion, the phonons' mean energy is 60 meV, and so the Huang–Rhys factor is 19. That makes the band 0.62 eV wide at half its height in the cold, and 0.68 eV at 300 K. The two states' parabolas cross 2.5 eV up, which is the classical barrier to capture without light. Any error in HSE06's gap passes into these energies. Stiff modes rule the phonons' mean energy, and far softer ones the atoms' motion, so that Huang–Rhys factor can't be trusted. This isn't the light of a transition within Tb's own d or f shells, which wasn't calculated. The electron is taken from its band's edge, though by this method it first traps itself in this crystal, by 0.71 eV, which would lower the zero-phonon line by as much. In our tests in GaN, this method's emission peaks were 0.15 to 0.9 eV too low.", "The closed shell at a charge of +1 came out unstable beside a stable open one, from whose structure it wasn't started. So a lower form or spin of it may have been missed, and its energy and levels aren't settled. By this method a hole also traps itself in the perfect crystal, by 0.59 eV, so no more than the rest of its depth binds it to the defect.", "These numbers aren't settled, and are only for information. The charges that came out stable are +2, 0 and −1. With the Fermi level at the valence-band top, the formation energy came out at 3.85 eV at a charge of +1. Counted from the valence-band top, the runs put the level (+2/0) at 0.41 eV.", "O₂ is taken as no richer than at 1000 K and 1 bar, and all else is at 0 K. With the Fermi level less than 0.89 eV below the conduction-band bottom its energy is below zero, so it would form until it had pushed the Fermi level back. The supercell's shape and volume were held, and the strain around this Tb reaches its images, so the formation energies may be too high or too low.", "The size correction reaches 2.1 eV, so the energy at a charge of +3 is less sure. Its structure at a charge of +1 isn't described here, and may differ by bonds that are broken or made. Only the nearest neighbours are listed, so longer bonds may be left out. HSE06 often makes so wide a gap too narrow, by a few tenths of an eV or, in the widest, by over 2 eV, so levels may lie further from one edge or both than is given, and one just inside the true gap may be missed. The edges' error also passes into the formation energies of charged states, and of those with a shallow or localised carrier."]}, "run_times": {"this_property": ["Our DFT code, r²SCAN single point (18 atoms, 40 k-points): 8 s on 4 vCPUs (AMD EPYC).", "Our DFT code, HSE06 single point with band energies (18 atoms, 24 k-points, bands at 5 k-points): 74 s on 16 vCPUs (AMD EPYC).", "Our DFT code, r²SCAN single point with band energies (18 atoms, 72 k-points, bands at 4 k-points): 12 s on 4 vCPUs (AMD EPYC).", "Our DFT code, r²SCAN DFPT Γ-point phonons, permittivity and Born charges with their ground state (18 atoms, 40 k-points, further k-points of its own for the field's response): 30 s on 16 vCPUs (AMD EPYC).", "pydefect, finite-size charge corrections, 24 runs: 2 to 5 s each on 4 vCPUs, summing to 74 s.", "Its runs, timed or not, include those on the perfect crystal, and any on an element, but not those behind its hull of competing phases."]}}